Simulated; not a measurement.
{"formula": "C11H10ClNO3", "space_group": "P2_1", "property": "band gap", "method": {"name": "HSE06, without phonons or spin–orbit coupling, but for the values that name the coupling", "program": "dft", "known_error": ""}, "notes": ["Coordinates of k are in the reciprocal axes of the conventional cell."], "values": {"band_gap_eV": 3.68, "gap_type": "direct", "valence_top_at": "zone-boundary point k = (0, 0, 0.5)", "conduction_bottom_at": "zone-boundary point k = (0, 0, 0.5)", "least_direct_gap_eV": 3.68, "band_gap_with_spin_orbit_eV": 3.68}, "structure": {"cell": {"a": 6.237, "b": 7.153, "c": 11.607, "beta": 102.53}, "sites": [["C", "2a", 0.0251, 0, 0.0388], ["C", "2a", 0.0611, 0.5692, 0.4636], ["C", "2a", 0.1185, 0.9314, 0.1504], ["C", "2a", 0.1366, 0.9809, 0.9485], ["C", "2a", 0.1707, 0.0454, 0.6033], ["C", "2a", 0.3255, 0.8496, 0.1748], ["C", "2a", 0.343, 0.8928, 0.9683], ["C", "2a", 0.4107, 0.877, 0.7601], ["C", "2a", 0.4355, 0.8323, 0.0836], ["C", "2a", 0.4226, 0.3232, 0.3085], ["C", "2a", 0.4681, 0.8594, 0.8786], ["H", "2a", 0.0669, 0.667, 0.5355], ["H", "2a", 0.0596, 0.0347, 0.8626], ["H", "2a", 0.0639, 0.8677, 0.7158], ["H", "2a", 0.132, 0.4361, 0.4992], ["H", "2a", 0.1342, 0.5671, 0.9775], ["H", "2a", 0.1635, 0.6218, 0.4056], ["H", "2a", 0.3992, 0.799, 0.2625], ["H", "2a", 0.3665, 0.3066, 0.089], ["H", "2a", 0.4019, 0.2125, 0.4588], ["H", "2a", 0.4034, 0.268, 0.8985], ["O", "2a", 0.2255, 0.3399, 0.269], ["O", "2a", 0.3279, 0.131, 0.5791], ["O", "2a", 0.4887, 0.7499, 0.5879], ["N", "2a", 0.201, 0.925, 0.6955], ["Cl", "2a", 0.0287, 0.4467, 0.7392]], "relaxed_in": "r²SCAN+rVV10", "starting_structure": "a measured one from the Crystallography Open Database"}, "ground_state": {"method": "r²SCAN+rVV10", "program": "dft", "energy_above_hull_meV_per_atom": 239, "band_gap_eV": 2.94, "magnetic_order": "none"}, "notes_on_the_results": {"notes": ["Spin–orbit coupling doesn't change the gap in r²SCAN on this structure, and so is taken not to change HSE06's.", "The remaining notes are on the crystal's structure and ground state.", "Its volume ends 8% smaller than in the measured structure from which it began. The calculation leaves out thermal and zero-point expansion."]}, "run_times": {"this_property": ["HSE06 single point with band energies (52 atoms, 24 k-points, bands at 5 k-points): 30 s on 32 vCPUs (AMD EPYC).", "r²SCAN single point, 2 runs (52 atoms): 10 s (24 k-points) and 26 s (90 k-points) on 16 vCPUs (AMD EPYC).", "r²SCAN single point with band energies, 2 runs (52 atoms, 24 k-points): 18 s (bands at 29 k-points) and 33 s (bands at 76 k-points) on 16 vCPUs (AMD EPYC).", "r²SCAN+SOC single point with band energies (52 atoms, 24 k-points, with a search for the band edges over many further k-points): 1.7 min on 16 vCPUs (AMD EPYC).", "Together these used 67 vCPU-minutes.", "Of these, the runs added for a study of the band edges with spin–orbit coupling (methods run: r²SCAN, r²SCAN+SOC) used 51 vCPU-minutes.", "A calculation may also rest on runs that weren't added for it."]}}